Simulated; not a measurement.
{"formula": "Ba4Sn3O10", "space_group": "I4/mmm", "property": "Mössbauer parameters", "of": {"nucleus": "119Sn"}, "method": {"name": "r²SCAN", "program": "dft", "known_error": "In our tests its isomer shifts missed 27 measured ones by 0.12 mm/s on average, and its splittings were typically a quarter off, and too large for tin(II)."}, "notes": ["The parameters are for atoms at rest. The splitting has the sign of eQVzz, for the excited nucleus's tabulated quadrupole moment Q of −132 mb (Stone, IAEA, INDC(NDS)-0833, 2021). A site's number counts its element's sites in the structure's order.", "The isomer shift is against CaSnO₃ or SnO₂, from the density at the nucleus by a straight line that is fitted to measured shifts. How well it ranks similar crystals hasn't been tested.", "Spin–orbit coupling is left out, which can move the gradients at and beside Sn. In our tests it moved some heavy elements' by next to nothing, and Bi's in Bi₂Se₃ by over half.", "The remaining notes are on the crystal's structure and ground state.", "The gap of an oxide of Zn, Cd, In or tetravalent Sn in r²SCAN is often half the real one."], "structure": {"cell": {"a": 4.143, "c": 29.83}, "sites": [["Ba", "4e", 0, 0, 0.2969], ["Ba", "4e", 0, 0, 0.4313], ["Sn", "2a", 0, 0, 0], ["Sn", "4e", 0, 0, 0.1388], ["O", "4c", 0, 0.5, 0], ["O", "4e", 0, 0, 0.0692], ["O", "4e", 0, 0, 0.2078], ["O", "8g", 0, 0.5, 0.1379]], "relaxed_in": "r²SCAN", "starting_structure": "a calculated one from the Alexandria database"}, "values": {"sites": {"Sn1": {"isomer_shift_mm_per_s": 0.04, "quadrupole_splitting_mm_per_s": 0.08, "Vzz_1e21_V_per_m2": -1.01, "asymmetry": 0, "Vzz_axis": "along c (towards a neighbouring O)"}, "Sn2": {"isomer_shift_mm_per_s": 0.11, "quadrupole_splitting_mm_per_s": 0.39, "Vzz_1e21_V_per_m2": -4.7, "asymmetry": 0, "Vzz_axis": "along c (towards a neighbouring O)"}}, "mean_isomer_shift_mm_per_s": 0.09}, "ground_state": {"method": "r²SCAN", "program": "dft", "energy_above_hull_meV_per_atom": 0, "magnetic_order": "none"}, "notes_on_the_results": {"notes": ["By Löwdin's projections, Sn1's valence shell holds 0.75 s and 1.50 p electrons, of which the p orbital along the axis of Vzz holds 0.50 electrons, and the two across it 0.50 each on average; Sn2's valence shell holds 0.76 s and 1.51 p electrons, of which the p orbital along the axis of Vzz holds 0.51 electrons, and the two across it 0.50 each on average. These counts move charge from anions to cations, so they compare only between sites with like neighbours, and to about 0.03 electron. So small an imbalance says little about the gradient. In a few test crystals an s electron was worth about +3.6 mm/s of shift, and a p electron −0.4."]}, "run_times": {"this_property": ["r²SCAN single point with electric field gradients (17 atoms, 243 k-points): 8 s on 4 vCPUs (AMD EPYC).", "r²SCAN single point (17 atoms, 243 k-points): 23 s on 4 vCPUs (Intel Xeon).", "Together these used 2.1 vCPU-minutes."]}}